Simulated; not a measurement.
{"formula": "Sr2AgGe2", "space_group": "C2/m", "property": "Bader charges", "method": {"name": "r²SCAN, with Bader's analysis of the density", "program": "our DFT code", "known_error": "In our tests on over 100 crystals, our DFT code's and VASP's mean charges of an element differed by 0.01 e in the median, and by about 0.3 e at most, in perchlorates, where our DFT code's match a calculation with all the electrons."}, "notes": ["Sites are numbered by element in the order of the structure's list, and are given only where an element's atoms differ by 0.05 e or more.", "A Bader charge is not an oxidation state: in a salt it's usually smaller, and in an alloy it also counts how the atoms share the space.", "Our own script averages the atoms' charges, and gives any maximum of the density on a bond between two like atoms of a non-metal or metalloid to those atoms.", "Electrons between the atoms, as in an electride, count as an atom's unless the density has a maximum there."], "values": {"mean_charges_e": {"Sr": 1.37, "Ag": -0.59, "Ge": -1.07}, "charges_of_unlike_sites_e": {"Sr1": 1.34, "Sr2": 1.4, "Ge1": -0.81, "Ge2": -1.34}, "mean_basin_volumes_Å3": {"Sr": 20.6, "Ag": 27.0, "Ge": 32.7}}, "structure": {"cell": {"a": 11.471, "b": 4.628, "c": 11.446, "beta": 118.39}, "sites": [["Sr", "4i", 0.0931, 0, 0.3981], ["Sr", "4i", 0.293, 0, 0.8433], ["Ag", "4i", 0.4228, 0, 0.1758], ["Ge", "4i", 0.0503, 0, 0.9269], ["Ge", "4i", 0.3852, 0, 0.393]], "relaxed_in": "r²SCAN", "starting_structure": "a calculated one from the Alexandria database"}, "ground_state": {"method": "r²SCAN", "program": "our DFT code", "energy_above_hull_meV_per_atom": 12, "magnetic_order": "none"}, "run_times": {"this_property": ["Our DFT code, r²SCAN single point with Bader charges (10 atoms, 450 k-points): 19 s on 16 vCPUs (AMD EPYC)."]}}